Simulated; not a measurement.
{"formula": "La14ZnIn", "space_group": "P4/mmm", "property": "magnetic moments under pressure", "method": {"name": "r²SCAN, from cells of slightly less and more volume with the shape and atoms relaxed, at 0 K", "program": "dft", "known_error": "In our tests of r²SCAN on three strongly magnetic metals, the net moment's fall with pressure was within 12% of the measured one in two of them, but three times too small in YFe₂, and in 29 crystals whose d ln m/d ln V was 1 or more, another meta-GGA found no magnetic order in half, and typically differed by a factor of two in the rest."}, "caution": "The crystal's structure or ground state is in some doubt; see the notes after the results.", "values": {"log_moment_slope_with_log_volume": 3.59, "hydrostatic_bulk_modulus_GPa": 26.7}, "structure": {"cell": {"a": 7.323, "c": 10.323}, "sites": [["La", "1a", 0, 0, 0], ["La", "1c", 0.5, 0.5, 0], ["La", "2e", 0, 0.5, 0.5], ["La", "2f", 0, 0.5, 0], ["La", "8r", 0.2463, 0.2463, 0.2598], ["Zn", "1b", 0, 0, 0.5], ["In", "1d", 0.5, 0.5, 0.5]], "relaxed_in": "r²SCAN", "starting_structure": "a calculated one from the Alexandria database"}, "ground_state": {"method": "r²SCAN", "program": "dft", "energy_above_hull_meV_per_atom": 46, "magnetic_order": "antiferromagnetic"}, "notes_on_the_results": {"notes": ["With 2% less and more volume (steps of 0.02 in ln V), and the shape and atoms relaxed, in the same magnetic order, the pressure changes by +0.55 and −0.52 GPa, which is a bulk modulus of 26.7 GPa. Each 1% of volume changes a by 0.38% and c by 0.23%.", "The integral of the spin density's size, which is 0.54 μB per atom, changes by −7.80% when squeezed and by +6.54% when stretched, so d ln m/d ln V is 3.59.", "The remaining notes are on the crystal's structure and ground state.", "Only some starts reach its moments, and DFT often gives such a metal moments that the real one lacks, so this one's may not be real.", "Against the structure on which the magnetic orders were first compared, the lowest one's relaxation strains the crystal by up to 2.2%."]}, "run_times": {"this_property": ["r²SCAN relaxation in a fixed cell, 5 runs (32 atoms, 100 k-points, spin-polarised): from 3.9 min (1 step) to 21 min (3 steps) on 16 vCPUs, summing to 53 min."]}}